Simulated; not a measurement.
{"material": "amorphous Hf₀.₆Si₀.₄O₂ on GaP", "family": "amorphous insulators on silicon, germanium and other cubic channels", "design": {"channel": "GaP", "host": "Hf", "guest": "Si", "share": 0.4, "nitrogen": 0}, "what": "one cell of amorphous Hf₀.₆Si₀.₄O₂", "formula": "Hf21O70Si14", "method": "Quenched from the melt with the learned potential PET-MAD, which also gave the vibrations, and relaxed with its cell in r²SCAN (our DFT code). The gap with vibrations is from one snapshot, so its difference from the gap at rest is noisy. A gap is at Γ. It passes over one filled level for every 20 anions, and up to as many empty ones that are spread over fewer than ten atoms. The optical permittivity is from r²SCAN in VASP.", "check_against_measurements": {"summary": "This method failed its check, against internal photoemission from one group on 12 channels and photoemission from seven groups on silicon. Between channels, a change in the insulator's conduction edge over the channel's valence edge was 0.68 eV off (root mean square), where 0.5 was allowed and predicting no change gives 0.70. A change of insulator was 0.69 eV off for electrons, against 0.64, and 0.87 for holes, against 0.92. Without silica, both were about twice as far off as predicting no change. Against internal photoemission, the conduction edges of insulators other than silica lay 0.5 eV too low on silicon, on average, and 0.5 eV too high on germanium. Barriers for holes were 0.7 eV too high on average, and Al₂O₃'s and HfO₂'s on silicon 0.9 to 2.3 eV too high. Nine of the alloy channels weren't compared, SiGe among them. The channel's gap, which the barrier for electrons subtracts, is unchecked, as are the density, the permittivity and the bonds.", "properties": {}}, "caveats": ["By our own rule, a cell is partly crystallised if its cations' strongest Bragg peak is over half a perfect crystal's. Glassy ones have 0.15 to 0.4 of it, and some lie between.", "The hybrid's gaps of these glasses can miss those of real films by about 2 eV either way. Silica's is 9.9 eV against a measured 8.9 (Afanas'ev and Stesmans, 2000)."], "quench_ps": 13.8, "partly_crystallised": false, "density_g_cm3": 5.959, "optical_permittivity_zz": 3.141, "gap_ev": {"r2scan": 4.895, "hse06": 6.016, "dielectric_dependent_pbe0": 7.452, "dielectric_dependent_pbe0_with_vibrations": 7.07}, "cations": {"Hf": {"anions_around": 6.095, "median_bond_angstrom": 2.088}, "Si": {"anions_around": 4.071, "median_bond_angstrom": 1.629}}, "largest_force_left_ev_angstrom": 0.031, "structure_from_learned_potential": {"lattice_angstrom": [[11.391, 0.0, 0.0], [0.0, 11.391, 0.0], [0.0, 0.0, 11.391]], "sites_fractional": [["O", 0.4355, 0.3436, 0.5731], ["Hf", 0.9158, 0.1702, 0.8683], ["Si", 0.421, 0.3893, 0.2479], ["O", 0.6315, 0.1316, 0.9568], ["Hf", 0.8681, 0.3628, 0.6531], ["Hf", 0.5987, 0.0656, 0.5263], ["O", 0.0214, 0.6276, 0.9032], ["O", 0.691, 0.5878, 0.2174], ["O", 0.627, 0.9015, 0.8751], ["O", 0.0447, 0.0439, 0.1732], ["O", 0.6618, 0.2274, 0.1677], ["O", 0.7248, 0.5476, 0.8634], ["O", 0.1586, 0.2401, 0.2569], ["Si", 0.6975, 0.0046, 0.9389], ["O", 0.5416, 0.8965, 0.5151], ["Si", 0.1542, 0.3754, 0.1901], ["Hf", 0.802, 0.7182, 0.3007], ["Si", 0.1435, 0.1167, 0.4921], ["Hf", 0.5172, 0.6427, 0.1667], ["Hf", 0.5583, 0.7196, 0.5001], ["O", 0.5289, 0.8363, 0.135], ["O", 0.4914, 0.6978, 0.8075], ["O", 0.8304, 0.7442, 0.9269], ["O", 0.88, 0.6921, 0.1548], ["O", 0.8199, 0.0295, 0.8704], ["Hf", 0.6534, 0.7308, 0.8475], ["Si", 0.4872, 0.4505, 0.6501], ["O", 0.2942, 0.2847, 0.7591], ["O", 0.3484, 0.8811, 0.3365], ["Si", 0.5594, 0.1732, 0.2502], ["O", 0.8992, 0.7937, 0.4361], ["O", 0.0349, 0.8578, 0.8426], ["O", 0.012, 0.7193, 0.6258], ["O", 0.5518, 0.5437, 0.5648], ["O", 0.0547, 0.4202, 0.2919], ["Si", 0.1588, 0.1011, 0.2375], ["O", 0.892, 0.4645, 0.046], ["Hf", 0.174, 0.6978, 0.1181], ["Si", 0.9345, 0.4489, 0.3669], ["O", 0.1831, 0.6946, 0.7439], ["O", 0.6151, 0.6652, 0.0173], ["O", 0.7225, 0.9625, 0.0753], ["O", 0.7236, 0.634, 0.4527], ["Si", 0.2561, 0.418, 0.7474], ["Hf", 0.1173, 0.8718, 0.6811], ["O", 0.3896, 0.7288, 0.5481], ["O", 0.3653, 0.5101, 0.7075], ["O", 0.3053, 0.8815, 0.7002], ["O", 0.561, 0.4142, 0.7643], ["Hf", 0.0583, 0.5687, 0.7315], ["O", 0.7054, 0.8648, 0.2818], ["O", 0.1718, 0.5777, 0.455], ["O", 0.1481, 0.5216, 0.1158], ["O", 0.4396, 0.2482, 0.2232], ["O", 0.1711, 0.837, 0.5102], ["Hf", 0.0439, 0.4455, 0.9712], ["O", 0.1608, 0.4429, 0.6392], ["Hf", 0.365, 0.896, 0.1717], ["Si", 0.9099, 0.0754, 0.5871], ["O", 0.7023, 0.7445, 0.6664], ["O", 0.0311, 0.8077, 0.0499], ["O", 0.5114, 0.4164, 0.3536], ["Hf", 0.7801, 0.5938, 0.0537], ["O", 0.2137, 0.2426, 0.5082], ["O", 0.1228, 0.7543, 0.2659], ["O", 0.1181, 0.3191, 0.063], ["O", 0.73, 0.3747, 0.5505], ["O", 0.0016, 0.1269, 0.4875], ["O", 0.1801, 0.0513, 0.3706], ["O", 0.6035, 0.1679, 0.3835], ["Hf", 0.3395, 0.9135, 0.5057], ["Si", 0.6328, 0.9256, 0.1775], ["Hf", 0.1637, 0.4081, 0.4527], ["O", 0.8359, 0.2273, 0.0103], ["O", 0.5374, 0.0338, 0.2093], ["O", 0.9851, 0.3877, 0.4902], ["O", 0.0625, 0.0957, 0.9153], ["O", 0.768, 0.3227, 0.7921], ["O", 0.936, 0.5904, 0.3848], ["O", 0.4511, 0.4809, 0.145], ["O", 0.918, 0.187, 0.6832], ["O", 0.2453, 0.8555, 0.0382], ["O", 0.3451, 0.7076, 0.1596], ["Hf", 0.1093, 0.9735, 0.0293], ["Hf", 0.6642, 0.4611, 0.417], ["Hf", 0.0757, 0.7189, 0.4253], ["Si", 0.675, 0.415, 0.8493], ["O", 0.5243, 0.6831, 0.3403], ["O", 0.2009, 0.0429, 0.6008], ["O", 0.8912, 0.5419, 0.6554], ["O", 0.1912, 0.4844, 0.8536], ["O", 0.2585, 0.0469, 0.1467], ["O", 0.4059, 0.0764, 0.4927], ["Hf", 0.3721, 0.1909, 0.6258], ["Hf", 0.3514, 0.7135, 0.7157], ["O", 0.775, 0.0602, 0.5494], ["O", 0.2771, 0.4111, 0.2791], ["Hf", 0.8412, 0.6965, 0.5783], ["O", 0.5312, 0.1377, 0.6671], ["Si", 0.6957, 0.2384, 0.0302], ["Si", 0.9711, 0.7631, 0.927], ["O", 0.8083, 0.4069, 0.3279], ["O", 0.9876, 0.3942, 0.8067], ["O", 0.6467, 0.3644, 0.9808], ["O", 0.9698, 0.9606, 0.6405]]}, "structure_after_r2scan": {"lattice_angstrom": [[11.451, -0.069, -0.122], [-0.069, 11.198, 0.238], [-0.122, 0.238, 11.441]], "sites_fractional": [["O", 0.4255, 0.3412, 0.576], ["Hf", 0.9215, 0.1825, 0.8672], ["Si", 0.4198, 0.3877, 0.2465], ["O", 0.6324, 0.136, 0.9534], ["Hf", 0.8602, 0.3635, 0.6438], ["Hf", 0.5928, 0.0692, 0.5297], ["O", 0.02, 0.6215, 0.8981], ["O", 0.6934, 0.5837, 0.2246], ["O", 0.6283, 0.9053, 0.8708], ["O", 0.0429, 0.0351, 0.1937], ["O", 0.6647, 0.2272, 0.165], ["O", 0.7227, 0.5535, 0.8584], ["O", 0.1534, 0.2361, 0.2727], ["Si", 0.7, 0.0101, 0.9324], ["O", 0.5415, 0.8991, 0.5109], ["Si", 0.1551, 0.3732, 0.1987], ["Hf", 0.8058, 0.7243, 0.3002], ["Si", 0.1357, 0.1165, 0.5031], ["Hf", 0.5204, 0.6445, 0.1668], ["Hf", 0.5634, 0.7195, 0.5025], ["O", 0.5332, 0.8361, 0.131], ["O", 0.4929, 0.6977, 0.8038], ["O", 0.8319, 0.742, 0.925], ["O", 0.8715, 0.7047, 0.1509], ["O", 0.8185, 0.0393, 0.8637], ["Hf", 0.6541, 0.7335, 0.8433], ["Si", 0.4815, 0.4483, 0.6491], ["O", 0.2945, 0.2778, 0.7678], ["O", 0.3573, 0.8808, 0.3302], ["Si", 0.5589, 0.1735, 0.2431], ["O", 0.9072, 0.7971, 0.4298], ["O", 0.0279, 0.8491, 0.8248], ["O", 0.0225, 0.7119, 0.6143], ["O", 0.5495, 0.5425, 0.5639], ["O", 0.056, 0.4189, 0.2959], ["Si", 0.1573, 0.0958, 0.2552], ["O", 0.8968, 0.469, 0.0527], ["Hf", 0.1811, 0.6987, 0.1181], ["Si", 0.934, 0.4493, 0.3623], ["O", 0.1864, 0.6955, 0.746], ["O", 0.6168, 0.6639, 0.0175], ["O", 0.7256, 0.9639, 0.0706], ["O", 0.7332, 0.6419, 0.4595], ["Si", 0.2538, 0.4122, 0.753], ["Hf", 0.1181, 0.8714, 0.6751], ["O", 0.3939, 0.7261, 0.5445], ["O", 0.3611, 0.5073, 0.7062], ["O", 0.3121, 0.8825, 0.6875], ["O", 0.556, 0.4124, 0.7653], ["Hf", 0.0612, 0.5687, 0.7314], ["O", 0.7047, 0.8699, 0.2825], ["O", 0.1777, 0.5788, 0.4559], ["O", 0.1504, 0.5213, 0.1195], ["O", 0.4394, 0.2481, 0.2144], ["O", 0.1737, 0.839, 0.5057], ["Hf", 0.0432, 0.4398, 0.9764], ["O", 0.1544, 0.4377, 0.6456], ["Hf", 0.372, 0.9033, 0.1671], ["Si", 0.9029, 0.0715, 0.5853], ["O", 0.702, 0.7502, 0.6629], ["O", 0.0374, 0.8034, 0.04], ["O", 0.5128, 0.4096, 0.3516], ["Hf", 0.7799, 0.5936, 0.0565], ["O", 0.2107, 0.2413, 0.517], ["O", 0.1293, 0.7572, 0.2608], ["O", 0.1211, 0.3147, 0.0742], ["O", 0.728, 0.3806, 0.54], ["O", 0.9953, 0.1271, 0.4861], ["O", 0.1834, 0.0457, 0.3906], ["O", 0.5955, 0.162, 0.3781], ["Hf", 0.3421, 0.9095, 0.4965], ["Si", 0.6357, 0.9284, 0.1718], ["Hf", 0.1606, 0.4077, 0.4599], ["O", 0.8391, 0.2273, 0.0095], ["O", 0.5368, 0.0346, 0.1974], ["O", 0.9822, 0.3923, 0.4916], ["O", 0.0597, 0.0948, 0.9266], ["O", 0.7648, 0.3294, 0.7859], ["O", 0.9402, 0.5934, 0.3703], ["O", 0.4485, 0.4841, 0.143], ["O", 0.9144, 0.1831, 0.6793], ["O", 0.2476, 0.8672, 0.0394], ["O", 0.3507, 0.7117, 0.1597], ["Hf", 0.1069, 0.9782, 0.0478], ["Hf", 0.6633, 0.4752, 0.4016], ["Hf", 0.0794, 0.7197, 0.4203], ["Si", 0.6743, 0.4187, 0.8447], ["O", 0.5351, 0.6689, 0.3443], ["O", 0.1783, 0.047, 0.6231], ["O", 0.8913, 0.5438, 0.6598], ["O", 0.1898, 0.4781, 0.8561], ["O", 0.2534, 0.0497, 0.1617], ["O", 0.3978, 0.0784, 0.5019], ["Hf", 0.3689, 0.1838, 0.6381], ["Hf", 0.3531, 0.7115, 0.7108], ["O", 0.7673, 0.0628, 0.5477], ["O", 0.2796, 0.4072, 0.2814], ["Hf", 0.8468, 0.7122, 0.5817], ["O", 0.53, 0.136, 0.6724], ["Si", 0.7004, 0.2389, 0.0285], ["Si", 0.972, 0.7591, 0.9202], ["O", 0.8075, 0.4063, 0.3258], ["O", 0.9874, 0.3672, 0.824], ["O", 0.6536, 0.3694, 0.9793], ["O", 0.9544, 0.9425, 0.6259]]}, "run_times": ["r²SCAN and HSE06 on the channel's crystal in our DFT code (8 atoms): 15 s on 16 vCPUs (AMD EPYC).", "melt, quench and vibrations of the glass with PET-MAD, 6 runs (105 atoms): 1,187 to 1,259 s each on 4 vCPUs (Intel Xeon).", "r²SCAN relaxation of the glass in our DFT code, 6 runs (105 atoms): 178 to 429 s each on 16 vCPUs (AMD EPYC, Intel Xeon).", "levels of the glass in our DFT code, once with HSE06 and twice with dielectric-dependent PBE0, 6 runs (105 atoms): 356 to 573 s each on 16 vCPUs (AMD EPYC, Intel Xeon).", "melt and quench of the insulator on the channel with PET-MAD, 10 runs (220 atoms): 977 to 1,707 s each on 16 vCPUs (AMD EPYC).", "r²SCAN relaxation of the stack in our DFT code, 10 runs (220 atoms): 236 to 488 s each on 16 vCPUs (Intel Xeon)."]}